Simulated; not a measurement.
{"formula": "InGeSe", "space_group": "R-3m", "property": "point defect", "of": {"defect": "O on Se's site"}, "method": {"name": "HSE06 supercell at one k-point, with the atoms held where r²SCAN+rVV10 left them after a search in PBEsol, and corrected for its size", "program": "VASP 6.6.1, with our DFT code for the band gap and the permittivities, and pydefect 0.10.1 for the correction", "known_error": "This sort of defect wasn't checked systematically, but donors' levels deeper than 0.1 eV were 0.3 eV from measured ones on average, and anion vacancies' 0.5 eV."}, "notes": ["VASP then ran HSE06 on one of the defect's structures and on the perfect cell, with the atoms held. Those are the states that were stable in r²SCAN or might become so, and the hybrid hasn't tested any other charge. The valence-band top is the perfect cell's highest level, moved by r²SCAN's step from its k-point to the true top, and the gap of 0.7 eV is HSE06's by our DFT code.", "An electron that might trap itself beside it wasn't sought. Only the nearest neighbours are listed, so longer bonds may be left out."], "caution": "Some of these results are doubtful; see the notes after them.", "structure": {"cell": {"a": 4.016, "c": 35.146}, "sites": [["In", "6c", 0, 0, 0.2529], ["Ge", "6c", 0, 0, 0.1784], ["Se", "6c", 0, 0, 0.3779]], "relaxed_in": "r²SCAN+rVV10", "starting_structure": "a calculated one from the Alexandria database"}, "values": {"host_band_gap_eV": 0.75, "stable_charges": [0], "transition_levels": []}, "ground_state": {"method": "r²SCAN+rVV10", "program": "our DFT code", "energy_above_hull_meV_per_atom": 6, "magnetic_order": "none"}, "notes_on_the_results": {"notes": ["Charges from +2 to −2 were calculated, in a supercell of 48 atoms whose images lie 10.6 Å apart. There, at one mean-value k-point, away from Γ, VASP relaxed 17 defect structures with PBEsol, and then, with r²SCAN+rVV10, the best at each charge that the defect held. A relaxation stops, often at its first step in the second functional, once it is predicted to gain under 4 meV more in the first or 8 meV in the second, and that gain is counted. One that runs out of steps may have up to 50 meV left. The size correction (after Kumagai and Oba) uses a static permittivity of 8.6 to 12.0 by axis, from our DFT code's perturbation theory with r²SCAN. That functional gives this crystal a direct gap of only 0.43 eV, so the permittivity is a rough one, from a coarse k-mesh that avoids the points of high symmetry.", "The defect is neutral at every Fermi level, with no level found in the gap. No positive state was found to be stable in the gap. No negative state was found to be stable in the gap.", "Counting from the valence-band top, the study from r²SCAN+rVV10's energies, in the same gap, has no level in the gap.", "At a charge of 0, it has 3 In at 2.17 Å, where Se had 3 In at 2.64 Å, and lies 0.8 Å off the site.", "The remaining notes are on the crystal's structure and ground state.", "In r²SCAN+rVV10, a gap as narrow as this crystal's is often half the real one, or less."]}, "run_times": {"this_property": ["Our DFT code, r²SCAN single point, 2 runs (6 atoms): 4 s (100 k-points) and 13 s (338 k-points) on 4 vCPUs.", "Our DFT code, r²SCAN single point with band energies, 3 runs (6 atoms): from 6 s (98 k-points, bands at 4 k-points) to 8 s (169 k-points, bands at 88 k-points) on 4 vCPUs, summing to 21 s.", "Our DFT code, HSE06 single point (6 atoms, 98 k-points): 21 s on 16 vCPUs (AMD EPYC).", "Our DFT code, r²SCAN DFPT permittivity and Born charges with their ground state (6 atoms, 64 k-points): 5.1 min on 4 vCPUs (AMD EPYC).", "Our DFT code, r²SCAN DFPT Γ-point phonons with their ground state (6 atoms, 64 k-points): 9.5 min on 4 vCPUs (AMD EPYC).", "pydefect, finite-size charge corrections, 14 runs: 2 s each on 4 vCPUs (Intel Xeon), summing to 28 s.", "Its runs, timed or not, include those on the perfect crystal, and the semilocal search for the defect's structures."]}}